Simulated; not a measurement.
{"material": "amorphous Si₉₀Zr₁₀ oxynitride with 42% N", "nominal_atomic_percent": {"N": 26.17, "O": 36.14, "Si": 33.93, "Zr": 3.77}, "how_its_cells_were_made": "The learned potential PET-MAD-S 1.6 cooled 6 melts of about 100 atoms (starting temperature 3700 to 4300 K) at 82 to 95 K/ps, with its pressure corrected to DFT's, to 45% of their starting temperature, and then to 300 K in a few ps. VASP, in r²SCAN+rVV10 without spin, then relaxed each glass's atoms and volume at 0 K. Springs kept the hot anions from pairing. So fast a quench leaves more disorder than a real glass has, and the composition may really crystallise or unmix.", "cell": "Number 5 of 6. One cell's values scatter about the glass's.", "atoms_in_the_cell": {"N": 26, "O": 35, "Si": 33, "Zr": 4}, "structure": {"method": "A learned potential's quench, last relaxed in r²SCAN+rVV10 by our DFT code.", "cubic_cell_side_angstrom": 10.488, "positions_angstrom": {"N": [[1.32, 7.81, 7.09], [6.38, 7.5, 2.61], [5.11, 7.49, 0.2], [1.59, 5.79, 9.38], [7.24, 1.45, 0.28], [5.99, 6.41, 8.04], [1.22, 10.16, 8.53], [3.95, 5.71, 4.29], [8.44, 3.54, 0.82], [2.1, 1.43, 1.33], [0.68, 4.71, 4.06], [4.55, 1.3, 9.84], [2.42, 5.85, 1.62], [1.57, 7.36, 4.45], [10.08, 5.79, 0.88], [6.7, 6.52, 5.3], [9.7, 0.85, 2.07], [4.34, 0.06, 4.84], [3.47, 3.51, 0.34], [0.99, 1.99, 3.91], [8.97, 10.18, 8.58], [5.13, 4.43, 6.45], [6.07, 9.02, 6.74], [3.78, 8.14, 5.57], [6.1, 3.6, 9.15], [8.78, 2.68, 8.65]], "O": [[10.29, 4.16, 6.7], [3.1, 9.26, 0.04], [7.71, 4.57, 7.17], [8.07, 8.07, 7.5], [2.99, 3.64, 2.95], [10.31, 8.24, 2.26], [7.35, 0.73, 7.18], [5.44, 9.97, 1.08], [1.15, 10.12, 3.16], [6.55, 10.42, 3.31], [3.48, 3.24, 8.14], [8.6, 3.8, 4.85], [2.73, 5.65, 6.74], [7.74, 2.31, 2.97], [8.12, 8.43, 3.93], [3.56, 9.98, 7.45], [10.0, 9.0, 5.46], [9.42, 5.34, 8.87], [5.03, 5.28, 1.85], [8.12, 9.34, 1.43], [1.72, 10.21, 5.77], [9.72, 6.37, 5.47], [3.73, 8.52, 2.42], [0.14, 9.87, 0.27], [4.09, 5.44, 9.57], [7.26, 5.87, 0.61], [3.5, 7.57, 8.45], [6.22, 2.04, 4.85], [4.61, 1.72, 2.61], [6.41, 9.76, 9.21], [10.22, 7.79, 9.41], [2.65, 3.33, 5.58], [6.26, 4.38, 3.9], [8.52, 5.81, 2.95], [9.83, 1.42, 6.53]], "Si": [[5.97, 0.38, 10.29], [6.72, 7.46, 6.81], [2.78, 5.15, 0.05], [5.96, 6.53, 1.3], [3.51, 4.04, 6.74], [7.37, 9.64, 7.85], [1.76, 3.42, 4.2], [9.13, 4.15, 7.85], [2.2, 6.69, 8.03], [0.32, 7.63, 5.65], [5.51, 5.3, 5.01], [7.57, 2.91, 9.89], [6.23, 4.72, 7.8], [8.57, 5.19, 1.31], [10.31, 9.42, 9.21], [7.25, 3.14, 4.22], [3.4, 2.44, 1.73], [10.42, 6.22, 9.78], [9.72, 9.6, 1.59], [4.33, 8.79, 0.96], [8.81, 1.18, 7.77], [5.41, 0.95, 3.91], [8.37, 1.93, 1.55], [2.0, 9.49, 7.22], [3.64, 5.26, 2.67], [4.48, 2.97, 9.49], [7.51, 6.92, 3.81], [7.15, 9.05, 2.72], [4.59, 9.5, 6.2], [2.98, 6.76, 5.24], [0.9, 1.12, 2.48], [4.79, 6.86, 9.15], [9.91, 4.73, 5.21]], "Zr": [[2.86, 9.31, 3.99], [2.54, 0.47, 9.92], [10.48, 0.38, 5.03], [0.57, 6.42, 2.61]]}}, "density": {"method": "The volume that VASP's r²SCAN+rVV10 gave after the learned potential's quench.", "known_error": "It was 4% from the measured density (root mean square) in 45 oxide glasses and dense films.", "g_per_cm3": 3.19}, "thermal_conductivity": {"method": "Calculated by the harmonic theory of Allen and Feldman, in r²SCAN+rVV10 without spin, by our plane-wave PAW DFT code. That relaxed the cell's atoms again at its volume, to 0.003 eV/Å, and found its force constants by perturbation theory, at 500 eV and Γ. They were interpolated to 4×4×4 wavevectors, with the long-ranged forces of the Born charges. A mode's diffusivity sums its couplings to the others by the heat flux, and we gave that sum's delta function a Gaussian's standard deviation of 1.7 meV, which is four spacings of the lower half of the modes. The modes have Bose–Einstein statistics, and the structure is frozen at every temperature. Anharmonicity, the long free paths of sound waves, any electrons' heat and a film's interfaces are left out.", "known_error": "It usually reads low, and it failed its check on films. For about 55 bulk oxide glasses at room temperature, it gave a median 0.8 of the measured value, and 0.65 to 1.1 for eight in ten. About a quarter of those were measured as diffusivities, which we multiplied by our own heat capacities. For 19 oxide and nitride films the median was 0.8 too, but that range was 0.5 to 1.6, and it predicted the changes between one laboratory's films no better than assuming none. In–Zn and In–Ga–Zn oxides read 0.45 to 0.75, and no oxide of Hf or Zr could be checked. Other temperatures are nearly unchecked, and the cold values can be much lower still, as Si₃N₄'s was at 100 K.", "at_300_k_w_per_m_k": 1.12, "along_x_y_and_z_at_300_k_w_per_m_k": [1.07, 1.14, 1.14], "by_temperature_w_per_m_k": {"100 K": 0.457, "150 K": 0.699, "200 K": 0.879, "250 K": 1.01, "300 K": 1.12, "400 K": 1.26, "500 K": 1.34, "600 K": 1.4}}, "dielectric_response": {"method": "Perturbation theory in r²SCAN+rVV10 by our DFT code, on a shifted 2×2×2 mesh, with the ions' part from the harmonic modes at Γ. One soft mode can dominate that part in a cell.", "known_error": "These weren't themselves checked against measurements. In 356 oxide cells both constants were a median 2% above those of a method in VASP, whose static constant erred by about 25% against measured oxides. That one was 1.6 to 1.8 times too high for five of nine films with much La or Zr, and only 0.4 to 0.6 of the four highest measured constants, those of Nb₂O₅, SrTa₂O₆, LaLuO₃ and a bismuth borate.", "electronic_dielectric_constant": 3.42, "static_dielectric_constant": 7.86, "mean_born_charges_e": {"N": -2.33, "O": -1.97, "Si": 3.38, "Zr": 4.47}}, "run_times": ["r²SCAN+rVV10 relaxation, perturbation theory with a field and Allen–Feldman sums in our DFT code (98 atoms): 335 s on 16 vCPUs (AMD EPYC)."]}